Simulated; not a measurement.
{"formula": "Rb2CeNpO6", "space_group": "Fm-3m", "property": "magnetic ordering temperature, exchange couplings and magnons", "method": {"name": "r²SCAN+U (U = 1 eV on Ce and 1 eV on Np) fit to collinear orders' energies, with a classical Monte Carlo", "program": "The DFT code and UppASD 6.0.2", "known_error": "Our tests had too few crystals with such spins to give its error."}, "notes": ["The couplings are from the energies of collinear orders, with the relaxed crystal held. 10 runs were made, in cells of up to 40 atoms. The k-meshes have 16 to 36 points.", "The Curie–Weiss temperature is much rougher than an ordering temperature, and can have the wrong sign where couplings compete.", "With the same couplings, quantum spins S would have mean-field and Curie–Weiss temperatures (S + 1)/S times as large as these classical ones.", "With a U the couplings and magnons may still be too strong. Classical spins order too low, which can hide that in the temperature.", "The remaining notes are on the crystal's structure and ground state.", "The ground state's moments on neptunium are the spins alone, without the orbital moments that spin–orbit coupling brings. The real moments on neptunium, and their order, may be quite different, or they may vanish.", "In our tests on UO₂, CeO₂ and CeF₃, the gap in r²SCAN+U was about 1 to 3 eV too narrow (against the measured gaps in Chen and Kaltsoyannis, J. Phys. Chem. C 126, 11426, 2022; Lukens et al., Chemical Science, 2023; and Itoh et al., Journal of Luminescence, 2009).", "With spin–orbit coupling a gap in r²SCAN+U is usually too narrow, so it needn't be nearer the real one than the gap without.", "r²SCAN+U can choose the wrong magnetic order, or give one to a crystal that really has none."], "caution": "Some of these results are doubtful; see the notes after them.", "structure": {"cell": {"a": 8.67}, "sites": [["Rb", "8c", 0.25, 0.25, 0.25], ["Ce", "4a", 0, 0, 0], ["Np", "4b", 0.5, 0.5, 0.5], ["O", "24e", 0.2606, 0, 0]], "relaxed_in": "r²SCAN+U (U = 1 eV on Ce and 1 eV on Np)", "starting_structure": "a calculated one from the Alexandria database"}, "values": {"neel_temperature_K": null}, "ground_state": {"method": "r²SCAN+U", "program": "dft", "energy_above_hull_meV_per_atom": 47, "magnetic_order": "antiferromagnetic"}, "notes_on_the_results": {"notes": ["Because of the f moments of Np, none of the figures below is given as a value.", "They are fitted to E = −Σ J e·e over pairs of unit vectors, so a positive J favours parallel spins. There are 2 couplings, out to 8.7 Å, which take in those of longer bonds. The fit misses the energies by 0.01 meV per spin, where those energies span 0.78 meV per spin. The spins are Np 1.0 μB, by the orders' net moments. Spin–orbit coupling is left out, and the functional describes the f moments of Np badly, so what follows may be far from the truth.", "The chief couplings in meV, each with the first atom's number of such neighbours and how their spins lie: Np–Np +0.01 (12 at 6.13 Å, half opposed), −0.13 (6 at 8.67 Å, opposed).", "All of one atom's couplings add up to: Np +0.77 meV. In such a sum each counts as positive where it favours this order. In the model, parallel spins lie 0.74 meV per spin above this order, with the structure held.", "In the model this order is stable against every small turn, so no spiral, canting or other order lies lower.", "In a classical Monte Carlo (UppASD) it orders at 2.2 K, against 3.0 K in mean field. The order's stiffness depends on distant couplings, which stand in for all longer ones, so the Monte Carlo's figure is rough. The Curie–Weiss temperature is −2.7 K for these classical spins.", "Magnons, by UppASD's linear spin-wave theory without anisotropy: their band is 1.6 meV wide, and long waves travel at 1.2 km/s. But the long waves depend too much on distant couplings for that to be given as a value."]}, "run_times": {"this_property": ["r²SCAN+U single point, 6 runs (spin-polarised): from 24 s (20 atoms, 32 k-points) to 65 s (40 atoms, 16 k-points) on 4 vCPUs (AMD EPYC), summing to 3.6 min.", "r²SCAN+U single point, 4 runs (40 atoms, spin-polarised): from 21 s to 1.8 min (both of those: 18 k-points) on 16 vCPUs, summing to 3.5 min.", "UppASD, classical Heisenberg Monte Carlo temperature scan with the model's ground state and spin waves (2 spins and 18 couplings per cell, supercells of some thousands of spins): 24 s on 16 vCPUs (AMD EPYC).", "Together these used 76 vCPU-minutes."]}}